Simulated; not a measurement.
{"formula": "TiFe2Pd9", "space_group": "P4/mmm", "property": "electric field gradients and quadrupole couplings", "method": {"name": "r²SCAN", "program": "our DFT code", "known_error": "In our tests on 74 crystals, none a known magnet or with a U, 83 quadrupole couplings lay typically 10% from the measured ones, but small ones can be far off, and in four salts with nearly degenerate d orbitals Fe's Mössbauer splittings were mostly 1.6 to 3 times too large."}, "notes": ["The gradients are for atoms at rest. Vzz is the tensor's principal value of largest size. A coupling is the size of eQVzz/h, for the isotope's tabulated quadrupole moment Q (Stone, IAEA, INDC(NDS)-0833, 2021). A site's number counts its element's sites in the structure's order.", "The gradients are those of the magnetic state, whose order, uneven filling of the orbitals or slight distortion can give a site a gradient or an asymmetry that the structure's symmetry forbids. Where it makes a site's atoms differ, the largest is given. An NQR line leaves out the hyperfine field of that order, which would split it.", "The remaining notes are on the crystal's structure and ground state.", "r²SCAN puts the magnetic metals Cr, Fe and Co too low in energy beside many of their compounds, so one that has been made can seem unstable, most of all where that element is among its competing phases.", "r²SCAN can give a metal moments that are too large, or that the real one lacks, and can choose the wrong order."], "caution": "Some of these results are doubtful; see the notes after them.", "values": {"sites": {"Ti": {"Vzz_1e21_V_per_m2": -0.29, "asymmetry": 0.0, "Vzz_axis": "along c", "isotope": "49Ti", "quadrupole_coupling_size_MHz": 1.76, "highest_NQR_line_MHz": 0.376}, "Fe": {"Vzz_1e21_V_per_m2": 0.44, "asymmetry": 0.0}, "Pd1": {"Vzz_1e21_V_per_m2": -8.58, "asymmetry": 0.0, "isotope": "105Pd", "quadrupole_coupling_size_MHz": 137, "highest_NQR_line_MHz": 41.1}, "Pd2": {"Vzz_1e21_V_per_m2": -2.42, "asymmetry": 0.52, "isotope": "105Pd", "quadrupole_coupling_size_MHz": 38.6, "highest_NQR_line_MHz": 11.0}, "Pd3": {"Vzz_1e21_V_per_m2": -3.22, "asymmetry": 0.0, "isotope": "105Pd", "quadrupole_coupling_size_MHz": 51.4, "highest_NQR_line_MHz": 15.4}, "Pd4": {"Vzz_1e21_V_per_m2": -5.8, "asymmetry": 0.01, "isotope": "105Pd", "quadrupole_coupling_size_MHz": 92.5, "highest_NQR_line_MHz": 27.8}}}, "structure": {"cell": {"a": 3.872, "c": 11.632}, "sites": [["Ti", "1a", 0, 0, 0], ["Fe", "2g", 0, 0, 0.3362], ["Pd", "1c", 0.5, 0.5, 0], ["Pd", "2e", 0, 0.5, 0.5], ["Pd", "2h", 0.5, 0.5, 0.3332], ["Pd", "4i", 0, 0.5, 0.1668]], "relaxed_in": "r²SCAN", "starting_structure": "a calculated one from the Alexandria database"}, "ground_state": {"method": "r²SCAN", "program": "our DFT code", "energy_above_hull_meV_per_atom": 7, "magnetic_order": "ferromagnetic"}, "notes_on_the_results": {"notes": ["At Ti, a coarser mesh of k-points changes the gradient by 11%.", "The gradient at Pd1, Pd2, Pd3 and Pd4 is what is left of large parts that cancel. In our repeats of gradients over 0.3 × 10²¹ V/m² that passed our other checks, our DFT code's and VASP's sizes differed by over a quarter at 3 of 36 sites of Pd and 12 of 55 of Pt.", "At Fe, Pd1, Pd2, Pd3 and Pd4, a coarser mesh of k-points may change the gradient by up to a quarter, or by 0.04 × 10²¹ V/m² where it is small."]}, "run_times": {"this_property": ["Our DFT code, r²SCAN single point with electric field gradients, 2 runs (12 atoms, spin-polarised): 18 s (486 k-points) and 62 s (1,152 k-points) on 16 vCPUs (AMD EPYC)."]}}